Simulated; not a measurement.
{"material": "amorphous Fe₇₈Co₁₂P₁₀", "nominal_atomic_percent": {"Co": 12.0, "Fe": 78.0, "P": 10.0}, "how_its_cells_were_made": "The learned potential PET-OMat-S 1.0 cooled 4 melts of about 100 atoms (starting temperature 1700 to 1800 K) at 18 to 20 K/ps, with its pressure corrected to DFT's, to 45% of their starting temperature, and then to 300 K in a few ps. VASP, in r²SCAN at one k-point, with collinear spin from a ferromagnetic start, then relaxed each glass's atoms and volume at 0 K. So fast a quench leaves more disorder than a real glass has, and the composition may really crystallise or unmix.", "cell": "Number 2 of 4. One cell's values scatter about the glass's.", "atoms_in_the_cell": {"Co": 12, "Fe": 78, "P": 10}, "structure": {"method": "A learned potential's quench, relaxed in r²SCAN by VASP.", "cubic_cell_side_angstrom": 10.607, "positions_angstrom": {"Co": [[0.68, 8.44, 1.23], [8.16, 7.83, 8.59], [9.02, 10.01, 8.89], [1.07, 1.62, 6.52], [5.05, 6.78, 7.83], [3.75, 5.85, 3.01], [8.62, 0.8, 0.67], [3.23, 1.01, 7.24], [2.09, 8.53, 9.72], [7.55, 1.21, 8.44], [4.44, 2.2, 2.35], [9.0, 10.09, 4.79]], "Fe": [[4.47, 3.99, 0.86], [0.69, 9.17, 5.84], [2.39, 3.96, 10.07], [5.04, 8.59, 5.67], [0.41, 6.41, 5.52], [7.55, 1.48, 5.83], [5.51, 8.83, 1.49], [10.23, 10.47, 2.2], [0.41, 0.55, 4.42], [4.0, 8.3, 3.32], [9.69, 2.46, 5.26], [0.59, 10.47, 10.48], [8.96, 3.17, 7.48], [1.01, 10.19, 7.99], [8.37, 6.26, 3.91], [7.01, 9.79, 10.26], [8.83, 3.19, 0.02], [5.94, 2.12, 4.15], [10.23, 8.14, 3.83], [7.53, 5.39, 8.2], [5.09, 4.56, 9.21], [6.26, 4.93, 2.85], [8.12, 3.56, 3.98], [2.94, 7.68, 1.2], [4.15, 0.16, 3.5], [6.42, 7.01, 9.89], [7.02, 6.85, 6.35], [8.93, 5.02, 5.91], [2.22, 3.62, 2.39], [9.05, 8.7, 0.48], [9.04, 6.01, 10.29], [6.12, 2.06, 10.47], [5.54, 2.58, 7.18], [6.84, 4.76, 0.28], [9.59, 0.43, 6.83], [6.53, 4.47, 5.36], [3.0, 0.0, 9.35], [5.4, 0.16, 8.34], [0.95, 6.41, 10.3], [7.93, 9.29, 2.46], [3.01, 9.98, 1.2], [2.34, 4.82, 4.76], [7.46, 6.97, 1.5], [4.13, 2.26, 9.17], [10.41, 8.22, 9.22], [4.49, 8.6, 9.84], [3.32, 2.17, 5.02], [8.61, 4.76, 1.93], [3.38, 6.39, 9.51], [1.46, 6.56, 2.91], [9.93, 2.6, 2.52], [3.02, 6.0, 6.77], [5.1, 0.49, 5.91], [6.19, 0.54, 1.91], [5.02, 6.44, 1.11], [6.42, 10.12, 4.14], [1.62, 1.96, 8.91], [2.75, 10.17, 5.36], [6.16, 7.33, 3.51], [2.5, 7.6, 5.06], [2.95, 1.76, 0.57], [7.15, 2.78, 1.89], [9.93, 1.54, 9.03], [7.33, 9.76, 6.76], [8.21, 1.1, 3.34], [0.67, 4.08, 6.44], [1.88, 1.18, 2.64], [1.33, 7.51, 7.58], [9.92, 6.03, 7.94], [9.31, 8.04, 6.51], [3.41, 8.84, 7.5], [0.29, 4.59, 1.14], [10.44, 4.78, 3.77], [4.74, 6.22, 5.1], [0.56, 2.22, 0.54], [10.59, 3.99, 9.27], [2.99, 3.52, 7.3], [1.75, 9.29, 3.25]], "P": [[1.11, 2.83, 4.3], [4.85, 0.19, 0.04], [7.73, 8.34, 4.78], [2.63, 5.48, 1.1], [9.86, 6.7, 1.93], [4.45, 3.96, 3.97], [7.11, 3.34, 8.95], [4.99, 4.8, 6.94], [6.06, 8.6, 8.12], [1.56, 5.26, 8.28]]}}, "density": {"method": "The volume that VASP's r²SCAN gave after the learned potential's quench.", "known_error": "Against 31 measured amorphous metals it was 3% high on average, and its root-mean-square error in a change was 9%.", "g_per_cm3": 7.48}}